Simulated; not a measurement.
{"title": "Selective deposition: a molecule's loss from a full layer of SiMe₂(nBu)(NMe₂) [butyl(dimethylamino)dimethylsilane] on amorphous SiO₂ with 4.1 OH per nm², by H₂ [hydrogen]", "notation": "A star marks what is bound to the surface. Where an atom or a bond is called the face's, it may be the layer's.", "scope": "Only a few sorts of loss were searched, and “the by-product” is whatever leaves the layer. No other isomer of what leaves was searched.", "series": [{"series": "Selective deposition: a molecule's loss from a layer of SiMe₂(nBu)(NMe₂) [butyl(dimethylamino)dimethylsilane] on each surface, by H₂ [hydrogen]", "what_changes": "the surface"}, {"series": "Selective deposition: a molecule's loss from a layer of each inhibitor on amorphous SiO₂ with 4.1 OH per nm², by H₂ [hydrogen]", "what_changes": "the inhibitor"}, {"series": "Selective deposition: a molecule's loss from a layer of SiMe₂(nBu)(NMe₂) [butyl(dimethylamino)dimethylsilane] on amorphous SiO₂ with 4.1 OH per nm², by each co-reactant", "what_changes": "the co-reactant"}], "method": {"slab": "The slab was cut from a glass that the learned potential PET-MAD-S 1.6 quenched from the melt, and that r²SCAN+rVV10 relaxed to zero stress. Its lower part is held, and the cut bonds there are capped with H or OH. That potential chose which silanols to condense, and annealed the top, and r²SCAN+rVV10 then chose among several forms. It carries a layer of SiC₆H₁₅ from SiMe₂(nBu)(NMe₂), held by Si–O bonds, in place of some of the face's H (SiMe₂(nBu)(NMe₂) + H* → SiC₆H₁₅* + C₂H₇N), with 3 in the cell, or 2.1 per nm². Learned potentials proposed that packing, and it's full by our own criterion. For each sort of loss up to three molecules were tried, from the half that the potential finds better held (or the nearest pairs, for a disulfide), and the easiest is given. A weaker one may go sooner, and the last ones later. For this record DFT relaxed all but the 34 held atoms of the slab's 164 (Si₃₂C₁₈H₅₄O₆₀), in a periodic cell of 12.05 by 12.04 Å at 91° (1.45 nm²) that is 30 Å high.", "dft": "Plane-wave PAW DFT, with a cutoff of 540 eV (around which the plane waves fade out), the Γ point alone, Gaussian smearing of 0.01 eV and a dipole correction. Each gas is one molecule in a box, at the same cutoff. Structures were converged on r²SCAN+rVV10's own forces, to 0.03 eV/Å unless a doubt says otherwise, by our optimiser, in which a learned potential only chooses the next point. Each energy is then a single point with a search for lower electronic states, magnetic ones included. The values in HSE06-D3(BJ), optB88-vdW, rev-vdW-DF2 and ωB97M-V are such single points on r²SCAN+rVV10's structures, and not those methods' own minima or saddles.", "search_for_poses": "The bound state is the lowest unreacted one that the searches for reactions met, so only places near the reacting sites were tried.", "search_for_reactions": "The sorts of reaction were chosen by rule, from the molecule's groups and the face's sites. Each was searched with the potential PET-MAD (PET-MAD-S 1.6, learned from r²SCAN without spin), with D3(BJ) added, from many docked starts at a few sites of each kind, by climbing from half-made bonds and by driving them. DFT followed the likeliest paths of the likeliest sorts, going by their tops and by how firmly their products are held. A product is its own path's, and a lower one may lie at another site. A saddle has a negative curvature in DFT, and was followed down on both sides. No barrier was searched for between the gas, the bound state and a path's own start. A lower path, or another reaction altogether, may exist.", "warnings": "The optimiser's points go through the program's interface for dynamics, which can warn of a trajectory's energy whenever the search jumps to an unrelated structure. A real change of electronic state at a given structure shows against its single point, and is then listed as a doubt.", "states": "All of these are r²SCAN+rVV10's, unless a key names another method. An atom's number is its place in the cell, and a bonded neighbour is any atom within about 1.3 times the sum of the covalent radii, which at a saddle can be a mere contact. Energies count from the surface before the step, with any arriving gas far away. An imaginary wavenumber is from DFT's curvature along a direction that the optimiser's model gave, so its size is a lower limit. A slab's gap and edges are those of the whole thin slab at its k-points, surface states and underside included, so they aren't the material's own. Where a molecule has no bound empty level, its LUMO is a state of its box. The dipole is the whole cell's, and is positive where its positive end is on top. Lists of vibrations hold the other atoms still, and so can give a smaller imaginary one. Positions are those of the molecule and the atoms that hold it, with the vacuum along +z."}, "known_errors": ["This method's transition states missed our check against measurements: r²SCAN+rVV10 put 18 of 19, mostly of small molecules on silicon and metals, lower against the gas than experiments do, and was off by 0.38 eV on average (76% of their mean size, or 3.7 decades in a rate at 250 °C), and rev-vdW-DF2 by 0.30 eV (59%). A second check judged r²SCAN+rVV10's mean errors by pass marks that we fixed beforehand. Its measurements are mostly of small molecules, and its desorptions mostly of weakly bound ones, near 200 K. The 55 free-energy barriers to desorption from metals were 22% off, mostly too high, which passes, but is no better than guessing one value for all (rev-vdW-DF2 was 30% off, mostly too low, and misses). Without Au and Ag r²SCAN+rVV10's error is 32%, which would miss. The 31 on bare oxides and graphite were 18% off, which passes (rev-vdW-DF2 was 29% off, and misses). The 20 prefactors of desorption were 1.5 decades off, mostly too high, which only just passes, but is no better than guessing one value for all. The 16 free-energy barriers to a first reaction on metals were 26% off, mostly too low, which misses (rev-vdW-DF2 was 26% off, mostly too low, and misses). The 14 free-energy barriers to a layer's decomposition on metals were 51% off, mostly too high, which misses, and is no better than guessing one value for all (rev-vdW-DF2 was 50% off, and misses). The worst was four times too high, in a perfect layer that left its fragments no free site, and 3 more layers gave no value. The 10 chances that a precursor reacts at a collision were 4.2 decades off, too high in 8, which misses, and is no better than guessing one value for all (rev-vdW-DF2 was 4.0 decades off, too high in 8, and misses). About half of those references are our estimates from the dose that saturates a face, whereas the calculation is for its best site. The 12 chances that H₂ or CH₄ reacts at a collision with a metal were 1.6 decades off, too high in 12, which passes (rev-vdW-DF2 was 1.0 decades off, too high in 10, and passes). The 43 full layers' densities were 27% off, which misses. On metals the outcome was right for 42 of 43 molecules that react on heating, and 18 of 27 that leave whole, which misses. Another 5 of its slowest cases hadn't ended. No rate was checked for a precursor of Mo, Ru or Hf, on a native oxide, or for any precursor on a layer.", "Outside the rates, energies are electronic ones, extrapolated to no smearing, with no zero-point, thermal or entropy terms and no spin–orbit coupling. They hold for this slab and coverage, and the slab's size wasn't varied for this case.", "The layer is one small, perfect patch, and its neighbours' rearranging adds noise to every energy. A molecule beside a gap, a step or an earlier loss may go much sooner. One that has made further bonds to the face or to its neighbours, which this layer leaves out, may go much later.", "These are calculated steps on ideal slabs, and no forecast of whether or where a film grows, even where the methods agree. A rule that we built on such steps called 22 of 50 published cases of selective deposition rightly (44%), where always saying “no selectivity” gets 25.", "The SiO₂ slab isn't in its lowest form. The values here count from the slab as it was prepared, unless they say otherwise."], "doubts": ["This is one patch of 1.5 nm² of one glass, whose sites differ from each other and from other patches'. It has strained small rings, and hollows about 5 Å deep."], "binding": {"value": {"quantity": "adsorption energy, which is negative where it binds. With its sign turned it's the barrier to desorption, if none lies in the way of adsorption", "eV": {"r²SCAN+rVV10": -0.03, "HSE06-D3(BJ)": -0.04, "optB88-vdW": -0.07, "rev-vdW-DF2": -0.02, "ωB97M-V": -0.07}, "agreement": "The slab's 5 methods with dispersion agree on the sign, and span 0.05 eV."}, "held_by": "no bond or hydrogen bond, going by distances", "shortest_distances_Å": {"its H to the face's O": 2.5}, "states": {"the surface alone": {"bonded_neighbours_Å": {"O38": "Si34 1.63, Si45 1.64", "Si48": "O50 1.61, O63 1.62, O35 1.63, O44 1.63"}, "bader_charges_e": {"O38": -1.68, "Si48": 3.36}, "gap_eV": {"r²SCAN+rVV10": 5.31, "HSE06-D3(BJ)": 6.2}, "band_edges_from_the_vacuum_eV": {"r²SCAN+rVV10": {"highest_filled": -6.6, "lowest_empty": -1.28}, "HSE06-D3(BJ)": {"highest_filled": -7.23, "lowest_empty": -1.02}}, "dipole_e_Å": -0.01}, "the free molecule": {"bonded_neighbours_Å": {"H165": "H166 0.74", "H166": "H165 0.74"}, "bader_charges_e": {"H165": 0.0, "H166": 0.0}, "homo_lumo_gap_eV": {"r²SCAN+rVV10": 10.91, "HSE06-D3(BJ)": 11.49}}, "the bound molecule": {"bonded_neighbours_Å": {"O38": "Si34 1.63, Si45 1.64", "Si48": "O50 1.61, O63 1.62, O35 1.63, O44 1.63", "H165": "H166 0.74", "H166": "H165 0.74"}, "bader_charges_e": {"O38": -1.68, "Si48": 3.36, "H165": 0.01, "H166": -0.01, "sum over the atoms from the gas": 0.0}, "gap_eV": {"r²SCAN+rVV10": 5.35, "HSE06-D3(BJ)": 6.23}, "dipole_e_Å": -0.01}}, "vibrations": {"method": "r²SCAN+rVV10, harmonic, with imaginary wavenumbers written as negative", "moving_atoms": "H2", "zero_point_energy_less_the_reactants_eV": 0.1, "wavenumbers_per_cm": [4405, 370, 352, 322, 303, 222]}, "positions_Å": "Si34 2.84 7.03 10.59; O35 6.54 2.60 10.80; O38 4.11 7.06 11.61; O44 9.05 3.16 11.77; Si45 4.97 8.41 11.93; Si48 7.62 2.42 12.00; O50 7.99 0.85 12.03; O63 7.13 2.74 13.51; H165 5.36 4.94 12.07; H166 5.63 4.72 12.73"}, "reactions": [{"sort": "the group's removal with the co-reactant", "equation": "C₆H₁₅Si* + H₂ → C₆H₁₆Si + H*", "reacting_bonds": {"where_the_path's_search_began": "with its hydrogen going to an O atom bonded to two Si, for the first molecule that was tried", "bonds_to_form": ["Si143–H165", "H166–O93"], "bonds_to_break": ["H165–H166", "Si143–O93"]}, "outcome": "One saddle was found on the path.", "values": [{"quantity": "barrier, from the bound molecule to the highest saddle", "eV": {"r²SCAN+rVV10": 2.53, "HSE06-D3(BJ)": 2.53, "optB88-vdW": 2.51, "rev-vdW-DF2": 2.42, "ωB97M-V": 2.69}, "agreement": "The slab's 5 methods with dispersion span 0.27 eV, or 11% of r²SCAN+rVV10's value."}, {"quantity": "energy of the highest saddle, from the reactants apart", "eV": {"r²SCAN+rVV10": 2.49, "HSE06-D3(BJ)": 2.49, "optB88-vdW": 2.44, "rev-vdW-DF2": 2.4, "ωB97M-V": 2.62}, "agreement": "The slab's 5 methods with dispersion agree on the sign, and span 0.22 eV, or 9% of r²SCAN+rVV10's value."}, {"quantity": "reaction energy with all the products on the surface, from the reactants apart", "eV": {"r²SCAN+rVV10": 1.21, "HSE06-D3(BJ)": 1.06, "optB88-vdW": 1.2, "rev-vdW-DF2": 1.16, "ωB97M-V": 1.24}, "agreement": "The slab's 5 methods with dispersion agree on the sign, and span 0.18 eV, or 15% of r²SCAN+rVV10's value."}, {"quantity": "reaction energy with the by-product in the gas, from the reactants apart", "eV": {"r²SCAN+rVV10": 1.74, "HSE06-D3(BJ)": 1.72, "optB88-vdW": 2.01, "rev-vdW-DF2": 1.66, "ωB97M-V": 1.81}, "agreement": "The slab's 5 methods with dispersion agree on the sign, and span 0.35 eV, or 20% of r²SCAN+rVV10's value."}, {"quantity": "desorption energy of the by-product, which includes the surface's relaxation afterwards, with no barrier searched for", "eV": {"r²SCAN+rVV10": 0.53, "HSE06-D3(BJ)": 0.66, "optB88-vdW": 0.81, "rev-vdW-DF2": 0.5, "ωB97M-V": 0.57}, "agreement": "The slab's 5 methods with dispersion agree on the sign, and span 0.31 eV, or 58% of r²SCAN+rVV10's value."}], "states": [{"state": "the path's start", "is": "a minimum", "energy_eV": -0.03, "lengths_Å": {"Si143–H165": 4.88, "H166–O93": 3.5, "H165–H166": 0.74, "Si143–O93": 1.68}, "bonded_neighbours_Å": {"O93": "Si72 1.61, Si143 1.68", "Si143": "O93 1.68, C144 1.86, C148 1.86, C155 1.87", "H165": "H166 0.74", "H166": "H165 0.74"}, "bader_charges_e": {"O93": -1.69, "Si143": 3.04, "H165": 0.01, "H166": -0.01, "sum over the atoms from the gas": 0.0}, "gap_eV": {"r²SCAN+rVV10": 5.35, "HSE06-D3(BJ)": 6.23}, "dipole_e_Å": -0.01}, {"state": "the saddle", "is": "a saddle", "energy_eV": 2.49, "lengths_Å": {"Si143–H165": 1.76, "H166–O93": 1.46, "H165–H166": 0.86, "Si143–O93": 2.27}, "angles_deg": {"H166–H165–Si143": 80, "O93–Si143–H165": 67, "H165–H166–O93": 159, "Si143–O93–H166": 54}, "imaginary_wavenumber_per_cm": 695, "bonded_neighbours_Å": {"O93": "Si72 1.60, Si143 2.27", "Si143": "H165 1.76, H166 1.83, C148 1.85, C155 1.86, C144 1.87, O93 2.27", "H165": "H166 0.86, Si143 1.76", "H166": "H165 0.86, Si143 1.83"}, "bader_charges_e": {"O93": -1.54, "Si143": 2.92, "H165": -0.35, "H166": 0.28}, "gap_eV": {"r²SCAN+rVV10": 5.35, "HSE06-D3(BJ)": 6.25}, "dipole_e_Å": 0.11}, {"state": "the path's end", "is": "a minimum", "energy_eV": 1.21, "lengths_Å": {"Si143–H165": 1.51, "H166–O93": 0.98, "H165–H166": 1.5, "Si143–O93": 3.22}, "bonded_neighbours_Å": {"O93": "H166 0.98, Si72 1.62", "Si143": "H165 1.51, C144 1.86, C148 1.86, C155 1.88", "H165": "Si143 1.51", "H166": "O93 0.98"}, "bader_charges_e": {"O93": -1.47, "Si143": 2.89, "H165": -0.71, "H166": 0.61}, "gap_eV": {"r²SCAN+rVV10": 5.29, "HSE06-D3(BJ)": 6.18}, "dipole_e_Å": 0.01}, {"state": "the surface after the step", "is": "a minimum", "lengths_Å": {"H166–O93": 0.96}, "bonded_neighbours_Å": {"O93": "H166 0.96, Si72 1.63", "H166": "O93 0.96"}, "bader_charges_e": {"O93": -1.44, "H166": 0.62}, "gap_eV": {"r²SCAN+rVV10": 5.2, "HSE06-D3(BJ)": 6.08}, "band_edges_from_the_vacuum_eV": {"r²SCAN+rVV10": {"highest_filled": -6.63, "lowest_empty": -1.42}, "HSE06-D3(BJ)": {"highest_filled": -7.26, "lowest_empty": -1.18}}, "dipole_e_Å": -0.09}, {"state": "the leaving gas", "is": "a molecule of SiC₆H₁₆", "lengths_Å": {"Si143–H165": 1.49}, "bonded_neighbours_Å": {"Si143": "H165 1.49, C144 1.87, C148 1.87, C155 1.88", "H165": "Si143 1.49"}, "bader_charges_e": {"Si143": 2.89, "H165": -0.72}, "homo_lumo_gap_eV": {"r²SCAN+rVV10": 6.76, "HSE06-D3(BJ)": 7.06}}], "vibrations_at_its_top": {"method": "r²SCAN+rVV10, harmonic, with imaginary wavenumbers written as negative", "moving_atoms": "C6H17OSi", "zero_point_energy_less_the_reactants_eV": 0.14, "wavenumbers_per_cm": [3140, 3115, 3101, 3096, 3090, 3085, 3070, 3053, 3043, 3019, 3013, 3008, 2997, 2995, 2988, 2774, 1536, 1499, 1490, 1486, 1475, 1453, 1444, 1437, 1434, 1428, 1396, 1375, 1335, 1319, 1306, 1274, 1266, 1225, 1209, 1099, 1064, 1046, 1037, 1019, 993, 897, 889, 878, 837, 819, 781, 757, 745, 722, 696, 680, 642, 419, 395, 362, 345, 298, 282, 252, 245, 232, 225, 198, 184, 154, 137, 132, 109, 101, 66, 55, 46, 36, -682]}, "positions_Å": {"the saddle": "Si72 8.57 5.60 14.51; O93 7.40 5.47 15.58; Si143 5.94 6.69 16.81; C144 4.43 7.80 16.85; H145 4.20 8.07 17.89; H146 4.61 8.73 16.30; H147 3.55 7.32 16.42; C148 7.38 7.77 17.23; H149 7.10 8.42 18.06; H150 7.61 8.43 16.39; H151 8.27 7.20 17.48; C152 7.57 3.01 20.40; C153 6.46 3.42 19.45; C154 6.75 4.73 18.73; C155 5.61 5.15 17.80; H156 7.71 3.76 21.18; H157 8.52 2.90 19.88; H158 7.35 2.06 20.89; H159 5.51 3.50 19.99; H160 6.32 2.64 18.69; H161 7.68 4.62 18.15; H162 6.95 5.52 19.47; H163 5.38 4.32 17.12; H164 4.70 5.33 18.39; H165 5.38 6.45 15.16; H166 6.12 6.01 15.13", "the surface after the step": "Si72 8.58 5.65 14.48; O93 7.39 5.57 15.60; H166 6.66 6.19 15.56"}}], "rates": {"about": "Rates are by transition-state theory, from each named method's energies on r²SCAN+rVV10's structures, with a value for each temperature. The spread is the range of the methods' logarithms. rev-vdW-DF2 and optB88-vdW are close kin, so their agreement shows little. Gases are ideal, with their translation, rigid rotation, symmetry number and spin. Calculated vibrations are r²SCAN+rVV10's harmonic ones, of the whole molecule and of the surface's light atoms that it engages. A small imaginary one counts as real, and any under 50 cm⁻¹ is raised to that. Every site is taken to cover 0.2 nm², to match the calculated one, to ignore its neighbours and to trap each molecule that strikes it while it's empty. Desorption follows from that by detailed balance. “At once” marks a constant over kT/h, about 10¹³ s⁻¹, where this theory fails and no spread is given. A reaction's rate is how fast an unreacted site is converted for good, if that were its only reaction. A layer's group that leaves as a molecule counts as lost only once it's in the gas. The rate includes the wait for a molecule, so it can't exceed the collisions, and methods that all reach that limit may still differ on the barrier. Tunnelling, other conformers and a weakly bound molecule's free gliding are left out, so the spread isn't the whole error. These are single steps on an ideal face, and not rates of growth.", "celsius": [150, 250, 350, 450], "gas_pressure_Pa": 10, "log10_collisions_with_a_site_per_second": [5.3, 5.2, 5.2, 5.1], "the_whole_molecule": {"vibrations": "calculated", "entropy_of_adsorption_J_per_mol_K_at_250_C_and_1_bar": -97, "desorption": {"log10_rate_constant_per_second": {"r²SCAN+rVV10": ["at once", "at once", "at once", "at once"], "rev-vdW-DF2": ["at once", "at once", "at once", "at once"], "optB88-vdW": ["at once", "at once", "at once", "at once"], "HSE06-D3(BJ)": ["at once", "at once", "at once", "at once"], "ωB97M-V": ["at once", "at once", "at once", "at once"]}}, "log10_share_of_sites_taken_if_it_did_not_react": {"r²SCAN+rVV10": [-9.6, -9.5, -9.5, -9.4], "rev-vdW-DF2": [-9.8, -9.7, -9.6, -9.5], "optB88-vdW": [-9.2, -9.2, -9.2, -9.1], "HSE06-D3(BJ)": [-9.5, -9.4, -9.4, -9.3], "ωB97M-V": [-9.2, -9.2, -9.1, -9.1], "spread": [0.6, 0.5, 0.5, 0.4]}}, "reactions": [{"equation": "C₆H₁₅Si* + H₂ → C₆H₁₆Si + H*", "vibrations": "calculated", "over_its_transition_state_from_the_bound_molecule": {"log10_prefactor_per_second_at_250_C": 11.3, "arrhenius_activation_energy_eV_at_250_C": {"r²SCAN+rVV10": 2.52, "rev-vdW-DF2": 2.41, "optB88-vdW": 2.5, "HSE06-D3(BJ)": 2.52, "ωB97M-V": 2.68}, "log10_rate_constant_per_second": {"r²SCAN+rVV10": [-18.7, -13.0, -9.1, -6.3], "rev-vdW-DF2": [-17.4, -11.9, -8.2, -5.5], "optB88-vdW": [-18.5, -12.8, -8.9, -6.2], "HSE06-D3(BJ)": [-18.8, -13.0, -9.1, -6.3], "ωB97M-V": [-20.7, -14.5, -10.4, -7.4], "spread": [3.3, 2.6, 2.2, 1.9]}}, "log10_reverse_rate_constant_per_second": {"r²SCAN+rVV10": [-2.4, 0.4, 2.2, 3.6], "rev-vdW-DF2": [-1.8, 0.8, 2.6, 3.9], "optB88-vdW": [-1.8, 0.8, 2.6, 3.9], "HSE06-D3(BJ)": [-4.1, -1.0, 1.1, 2.6], "ωB97M-V": [-3.5, -0.5, 1.5, 2.9], "spread": [2.3, 1.8, 1.5, 1.3]}, "desorption_of_its_by_product": {"log10_rate_constant_per_second": {"r²SCAN+rVV10": ["at once", "at once", "at once", "at once"], "rev-vdW-DF2": ["at once", "at once", "at once", "at once"], "optB88-vdW": [9.9, 11.5, 12.6, "at once"], "HSE06-D3(BJ)": [11.6, 12.9, "at once", "at once"], "ωB97M-V": [12.7, "at once", "at once", "at once"]}}, "log10_chance_that_a_colliding_molecule_reacts_before_it_leaves": {"r²SCAN+rVV10": [-33.6, -27.7, -23.7, -20.8], "rev-vdW-DF2": [-32.5, -26.8, -22.9, -20.1], "optB88-vdW": [-33.0, -27.2, -23.3, -20.4], "HSE06-D3(BJ)": [-33.6, -27.7, -23.7, -20.8], "ωB97M-V": [-35.1, -28.9, -24.7, -21.7], "spread": [2.6, 2.1, 1.8, 1.6]}, "log10_rate_per_site_per_second": {"r²SCAN+rVV10": [-28.4, -22.5, -18.6, -15.7], "rev-vdW-DF2": [-27.2, -21.6, -17.8, -15.0], "optB88-vdW": [-27.7, -22.0, -18.1, -15.3], "HSE06-D3(BJ)": [-28.3, -22.5, -18.5, -15.6], "ωB97M-V": [-29.8, -23.7, -19.5, -16.5], "spread": [2.6, 2.1, 1.7, 1.5]}}]}, "run_times": ["r²SCAN+rVV10 relaxation, with the learned potential PET-MAD choosing the steps, 6 runs (143 to 166 atoms): 66 to 274 s each on 16 vCPUs (AMD EPYC, Intel Xeon).", "r²SCAN+rVV10 single point, with a search for lower electronic states, 9 runs (143 to 166 atoms): 72 to 244 s each on 16 vCPUs (AMD EPYC, Intel Xeon).", "r²SCAN+rVV10 relaxation of a molecule in the DFT code, with the learned potential PET-MAD choosing the steps, 2 runs (2 to 23 atoms): 13 to 119 s each on 8 vCPUs (AMD EPYC, Intel Xeon).", "r²SCAN+rVV10 single point of a molecule in the DFT code, with a search for lower electronic states, 2 runs (2 to 23 atoms): 18 to 104 s each on 8 vCPUs (AMD EPYC, Intel Xeon).", "search for the step's paths with the learned potential PET-MAD and D3(BJ) (166 atoms): 3,342 s on 32 vCPUs (AMD EPYC).", "r²SCAN+rVV10 search for saddles and their ends in the DFT code, with the learned potential PET-MAD choosing the steps (166 atoms): 1,854 s on 16 vCPUs (Intel Xeon).", "anneals by molecular dynamics, and relaxations with a learned potential, and not DFT (143 atoms): 39 s on one shared H100.", "rev-vdW-DF2 single point of a molecule in the DFT code, with a search for lower electronic states, 2 runs (2 to 23 atoms): 10 to 70 s each on 8 vCPUs (AMD EPYC, Intel Xeon).", "optB88-vdW single point of a molecule in the DFT code, with a search for lower electronic states, 2 runs (2 to 23 atoms): 10 to 71 s each on 8 vCPUs (AMD EPYC, Intel Xeon).", "HSE06-D3(BJ) single point of a molecule in the DFT code, with a search for lower electronic states (2 atoms): 9 s on 8 vCPUs (AMD EPYC).", "ωB97M-V single point of a molecule in the DFT code, with a search for lower electronic states (2 atoms): 25 s on 8 vCPUs (AMD EPYC).", "HSE06-D3(BJ) single point of a molecule in the DFT code, with a search for lower electronic states (23 atoms): 39 s on 16 vCPUs (AMD EPYC).", "ωB97M-V single point of a molecule in the DFT code, with a search for lower electronic states (23 atoms): 86 s on 16 vCPUs (AMD EPYC).", "rev-vdW-DF2 single point, with a search for lower electronic states (164 atoms): 41 s on 16 vCPUs (AMD EPYC).", "optB88-vdW single point, with a search for lower electronic states (164 atoms): 49 s on 16 vCPUs (AMD EPYC).", "HSE06-D3(BJ) single point, with a search for lower electronic states (164 atoms): 300 s on 16 vCPUs (Intel Xeon).", "ωB97M-V single point, with a search for lower electronic states (164 atoms): 2,650 s on 16 vCPUs (Intel Xeon).", "rev-vdW-DF2 single points on 4 structures in the DFT code, with a search for lower electronic states (166 atoms): 267 s on 16 vCPUs (Intel Xeon).", "optB88-vdW single points on 4 structures in the DFT code, with a search for lower electronic states (166 atoms): 495 s on 16 vCPUs (Intel Xeon).", "HSE06-D3(BJ) single points on 4 structures in the DFT code, with a search for lower electronic states (166 atoms): 3,261 s on 16 vCPUs (Intel Xeon).", "ωB97M-V single points on 4 structures in the DFT code, with a search for lower electronic states (166 atoms): 7,602 s on 16 vCPUs (Intel Xeon).", "r²SCAN+rVV10 force constants by finite differences in the DFT code, 8 runs (143 to 166 atoms): 187 to 2,176 s each on 16 vCPUs (AMD EPYC, Intel Xeon).", "r²SCAN+rVV10 force constants by finite differences in the DFT code, 2 runs (2 to 23 atoms): 25 to 2,871 s each on 8 vCPUs (AMD EPYC, Intel Xeon)."]}